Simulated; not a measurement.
{"formula": "Y5Sn2Ge2", "space_group": "Cmce", "property": "optical response and colour of a metal", "method": {"name": "r²SCAN", "program": "dft", "known_error": "In our tests on 21 metals, its reflectance near 633 nm missed the measured one by 4 percentage points in the median, but by 19 to 28 in copper, TiN and AuAl₂, and in an earlier test by 38 in VN."}, "notes": ["The spectrum is that of independent particles, without local fields or spin–orbit coupling. The free electrons' damping isn't calculated, but taken as 0.1 eV. The transitions between bands are smeared by 0.1 eV, and their lifetimes, which would smooth peaks and dips, are left out.", "A reflectance is a flat surface's at normal incidence, and the colour is that of its mirror reflection in daylight. They and ε are means over polarisations. The film is free-standing and has that mean ε, and the sunlight is AM1.5G. The sphere is far smaller than the wavelength, and a value for a range is a mean over photon energy.", "The lowest plasmon is taken as the first energy at which ε₁ rises through zero with an ε₂ under 2, or under 5 if that zero is sharp. The strongest peak of energy loss can lie far higher. Over 8 eV ε₁ often grazes zero, so the plasmon can be many eV wide, and another zero could have counted. Its energy hasn't been tested against measurement."], "values": {"unscreened_plasma_energy_of_free_electrons_eV": 2.46, "least_unscreened_plasma_energy_over_polarisations_eV": 1.78, "polarisation_of_plasmon_and_onset": "along c", "lowest_plasmon_eV": 14.18, "interband_onset_eV": null, "reflectance_percent": {"450 nm": 38, "550 nm": 42, "633 nm": 45, "650 nm": 45}, "permittivity_at_633_nm": {"ε1": 2.9, "ε2": 14}, "interband_ε2": {"0.5 eV": 16, "0.75 eV": 24, "1 eV": 30, "1.25 eV": 21, "1.5 eV": 19, "2 eV": 13, "3 eV": 11, "5 eV": 9.0}, "colour_CIELAB": {"L*": 71, "a*": 1, "b*": 4, "C*": 4}, "sunlight_absorbed_by_an_opaque_piece_percent": 53, "daylight_through_a_10_nm_film_percent": 35, "width_of_hyperbolic_range_eV": 0.0, "absorption_of_a_small_sphere_in_water_um2_per_um3": {"400 to 700 nm": 17, "700 to 1350 nm": 6.4}, "mean_interband_ε2_from_800_to_2500_nm": 23}, "structure": {"cell": {"a": 15.24, "b": 7.955, "c": 7.914}, "sites": [["Y", "4a", 0, 0, 0], ["Y", "16g", 0.1291, 0.1671, 0.3342], ["Sn", "8d", 0.208, 0, 0], ["Ge", "8f", 0, 0.138, 0.638]], "relaxed_in": "r²SCAN", "starting_structure": "a calculated one from the Alexandria database"}, "ground_state": {"method": "r²SCAN", "program": "dft", "energy_above_hull_meV_per_atom": 18, "magnetic_order": "none"}, "notes_on_the_results": {"notes": ["The free electrons' plasma energy is 2.46 eV (1.8 along a, 2.5 along b and 3.0 along c). The plasmon is given for light polarised along c, where the crystal conducts best. That polarisation's ε₁ first rises through zero at 0.53 eV, but with an ε₂ of 18 that is too damped to count as a plasmon. The lowest zero that is sharp, or has little loss, is the plasmon at 14.18 eV.", "Up to 8 eV, the mean ε₂ of the transitions between bands has a local peak of 31 at 1.0 eV. For light polarised along c, the ε₂ of the transitions between bands is already over 1 at 0.3 eV, the lowest energy that is looked at, so no onset is given. A clear window, in which it stays under 1 just above the plasmon, is looked for only where the plasmon lies under 5 eV.", "The absorption of a small sphere of it in water has no strong, clear peak between 0.5 and 5 eV, but rises to 56 μm² per μm³ by 5 eV. The sphere's plasmon needs ε₁ near −3.5 and a small ε₂.", "From 4.05 eV to 4.87 eV, ε₁ is negative for one polarisation and positive for another, and that is the widest of several such stretches. But to count as hyperbolic it has to be larger in size than ε₂ in both, and no such range is 0.05 eV wide. Within that stretch it comes nearest at 4.62 eV, where ε is −1.4 + 10i along a, 1.1 + 9.1i along b and 1.4 + 10i along c."]}, "run_times": {"this_property": ["r²SCAN single point with independent-particle optics (18 atoms, 128 k-points, 64-point k-mesh for the optics, 293 bands, k·p interpolation between the k-points): 67 s on 16 vCPUs (AMD EPYC)."]}}